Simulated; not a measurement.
{"formula": "TaOs3Be8", "space_group": "P3m1", "property": "optical response and colour of a metal", "method": {"name": "r²SCAN", "program": "dft", "known_error": "In our tests on 21 metals, its reflectance near 633 nm missed the measured one by 4 percentage points in the median, but by 19 to 28 in copper, TiN and AuAl₂, and in an earlier test by 38 in VN."}, "notes": ["The spectrum is that of independent particles, without local fields or spin–orbit coupling. The free electrons' damping isn't calculated, but taken as 0.1 eV. The transitions between bands are smeared by 0.1 eV, and their lifetimes, which would smooth peaks and dips, are left out.", "A reflectance is a flat surface's at normal incidence, and the colour is that of its mirror reflection in daylight. They and ε are means over polarisations. The film is free-standing and has that mean ε, and the sunlight is AM1.5G. The sphere is far smaller than the wavelength, and a value for a range is a mean over photon energy. The dip is the lowest clear local minimum from 390 to 750 nm, and its place is only rough.", "The lowest plasmon is taken as the first energy at which ε₁ rises through zero with an ε₂ under 2, or under 5 if that zero is sharp. The strongest peak of energy loss can lie far higher. Over 8 eV ε₁ often grazes zero, so the plasmon can be many eV wide, and another zero could have counted. Its energy hasn't been tested against measurement."], "structure": {"cell": {"a": 4.382, "c": 7.175}, "sites": [["Ta", "1a", 0, 0, 0], ["Os", "1a", 0, 0, 0.3689], ["Os", "1b", "1/3", "2/3", 0.4973], ["Os", "1b", "1/3", "2/3", 0.8839], ["Be", "1c", "2/3", "1/3", 0.4403], ["Be", "1c", "2/3", "1/3", 0.9323], ["Be", "3d", 0.4962, 0.5038, 0.1988], ["Be", "3d", 0.8348, 0.1652, 0.6783]], "relaxed_in": "r²SCAN", "starting_structure": "a calculated one from the Alexandria database"}, "values": {"unscreened_plasma_energy_of_free_electrons_eV": 3.52, "least_unscreened_plasma_energy_over_polarisations_eV": 2.59, "polarisation_of_plasmon_and_onset": "across c", "lowest_plasmon_eV": 22.61, "interband_onset_eV": null, "reflectance_percent": {"450 nm": 57, "550 nm": 51, "633 nm": 55, "650 nm": 56}, "permittivity_at_633_nm": {"ε1": 4.2, "ε2": 26}, "dip_in_reflectance": {"wavelength_nm": 560, "reflectance_percent": 50}, "interband_ε2": {"0.5 eV": 60, "0.75 eV": 45, "1 eV": 35, "1.25 eV": 29, "1.5 eV": 25, "2 eV": 25, "3 eV": 19, "5 eV": 11}, "colour_CIELAB": {"L*": 77, "a*": 3, "b*": -4, "C*": 5}, "sunlight_absorbed_by_an_opaque_piece_percent": 43, "daylight_through_a_10_nm_film_percent": 19, "width_of_hyperbolic_range_eV": 0.0, "absorption_of_a_small_sphere_in_water_um2_per_um3": {"400 to 700 nm": 10, "700 to 1350 nm": 4.3}, "mean_interband_ε2_from_800_to_2500_nm": 37}, "ground_state": {"method": "r²SCAN", "program": "dft", "energy_above_hull_meV_per_atom": 0, "magnetic_order": "none"}, "notes_on_the_results": {"notes": ["The free electrons' plasma energy is 3.52 eV (3.9 across c and 2.6 along c). The plasmon is given for light polarised across c, where the crystal conducts best. That polarisation's ε₁ first rises through zero at 0.83 eV, but with an ε₂ of 42 that is too damped to count as a plasmon. The lowest zero that is sharp, or has little loss, is the plasmon at 22.61 eV.", "For light polarised across c, the ε₂ of the transitions between bands is already over 1 at 0.3 eV, the lowest energy that is looked at, so no onset is given. A clear window, in which it stays under 1 just above the plasmon, is looked for only where the plasmon lies under 5 eV.", "At 633 nm, depending on the polarisation, it reflects 53% across c and 59% along c, a contrast of 6 points.", "The absorption of a small sphere of it in water has no strong, clear peak between 0.5 and 5 eV, but rises to 48 μm² per μm³ by 5 eV. The sphere's plasmon needs ε₁ near −3.5 and a small ε₂.", "From 0.3 eV, the lowest energy that is looked at, to 0.83 eV, ε₁ is negative for one polarisation and positive for another, and that is the widest of several such stretches. But to count as hyperbolic it has to be larger in size than ε₂ in both, and no such range is 0.05 eV wide. Within that stretch it comes nearest at 0.44 eV, where ε is −35 + 84i across c and 29 + 70i along c."]}, "run_times": {"this_property": ["r²SCAN single point with independent-particle optics (12 atoms, 600 k-points, 101 bands, k·p interpolation between the k-points): 2.4 min on 4 vCPUs (Intel Xeon)."]}}